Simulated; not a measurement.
{"material": "monolayer SnS₂ on MoSi₂(110)", "family": "contacts to monolayer semiconductors", "design": {"channel": "SnS2", "contact": "MoSi2", "face": null}, "system": "monolayer SnS₂ on MoSi₂(110)", "channel": "SnS₂", "contact": "MoSi₂", "contact_structure": "C11b", "contact_face": "(110)", "method": "One unstrained sheet on a slab of the contact, relaxed in r²SCAN+rVV10 by our DFT code, with 0.1 eV of Gaussian smearing, from a structure that the learned potential PET-MAD had chosen and relaxed. The free sheet's HSE06 band edges, with spin–orbit shifts from r²SCAN in VASP, are placed by the electrostatic potential at the sheet's innermost atoms. The values are the cells' weighted mean.", "check_against_measurements": {"summary": "Against published spectra of 18 monolayers on clean conductors (such as those of Bruix et al.), hole barriers were 0.20 eV off (root mean square, and 0.64 at worst), and the change from one channel to another 0.13 eV off, while three monolayer transistors' electron barriers (Xing et al. and Liu et al.) were 0.16 to 0.63 eV under the calculated ones. The change from one contact to another is much less sure: in those spectra it was 0.23 eV off, no better than predicting no change (0.20), and in devices, mostly of thicker flakes that were calculated as one sheet, it was 0.34 eV off against 0.42, a gain that rests on one laboratory's series, with only 5 of 14 large calculated changes measured at half their size or more. One more measured contact gave no result, as its relaxation didn't settle. A later comparison, with one spectrum each of MoSSe, WSSe, PtTe₂, phosphorene, arsenene and PbI₂ (such as that of Sakano et al.), was worse: their hole barriers were 0.38 eV off (0.73 for phosphorene), and a change of channel 0.41 eV, against 0.73 for predicting none. Beyond those, only the dichalcogenides of Mo and W, PtSe₂, InSe and GaSe were compared. The other properties, the metallic compounds and most of the other contacts weren't.", "properties": {"electron barrier": {"bar": "missed, with an error of 0.23 eV in a change of contact in spectra, against 0.20 for predicting no change, though it met the bar in devices and, over all the spectra, for a change of channel", "least_change_taken_as_resolved": "0.45 eV"}, "hole barrier": {"bar": "missed, with an error of 0.23 eV in a change of contact in spectra, against 0.20 for predicting no change, though it met the bar in devices and, over all the spectra, for a change of channel", "least_change_taken_as_resolved": "0.45 eV"}}, "failed": {"a barrier's change between two contacts, against spectra": "an error in a change of 0.23 eV, against a bar of 0.40 and 0.20 for predicting no change, though it beat that against devices"}}, "limits": "This is an ideal, clean and static contact to an undoped sheet, unlike a metal that is evaporated straight onto one. The free sheet's edges are moved rigidly, which leaves out the contact's screening of the gap and the mixing of their states. Barriers read from transistors can be far lower. Only pure Fe, Co and Ni have spin, and no charge density wave is looked for, though a contact's free top layer can relax into one. The sheet can shift one thin slab's work function by up to about 0.3 eV.", "caution": "Some of these results are doubtful; see the notes after them.", "definitions": "The electron barrier is the sheet's conduction edge less the Fermi level, and the hole barrier the Fermi level less its valence edge. The spacing is between the two facing planes of atoms. The work of separation parts the two without letting either relax.", "free_sheet": {"structure": "1T", "lattice_A": [3.655, 3.655], "ionisation_energy_eV": 7.399, "electron_affinity_eV": 4.935}, "values": {"electron_barrier_eV": 0.221, "hole_barrier_eV": 2.243, "work_function_of_slab_underside_eV": 4.107, "vacuum_level_change_on_adding_sheet_eV": 1.073, "rigid_work_of_separation_J_per_m2": 2.2, "spacing_between_outer_planes_A": 2.364}, "cells": [{"contact_thickness": "4 planes", "contact_strains": [-0.0258, -0.0282], "area_A2": 150.42, "weight": 0.5, "values": {"electron_barrier_eV": 0.25, "hole_barrier_eV": 2.214, "work_function_of_slab_underside_eV": 4.116, "vacuum_level_change_on_adding_sheet_eV": 1.106, "rigid_work_of_separation_J_per_m2": 2.159, "spacing_between_outer_planes_A": 2.378}, "largest_force_eV_per_A": 0.024, "structure_from_learned_potential": {"cell_A": [[-3.655, 12.662, 0.0], [-9.138, -9.496, 0.0], [0.0, 0.0, 26.828]], "symbols": ["Sn", "S", "S", "Sn", "S", "S", "Sn", "S", "S", "Sn", "S", "S", "Sn", "S", "S", "Sn", "S", "S", "Sn", "S", "S", "Sn", "S", "S", "Sn", "S", "S", "Sn", "S", "S", "Sn", "S", "S", "Sn", "S", "S", "Sn", "S", "S", "Mo", "Mo", "Mo", "Mo", "Mo", "Mo", "Mo", "Mo", "Mo", "Si", "Si", "Si", "Si", "Si", "Si", "Si", "Si", "Si", "Si", "Si", "Si", "Si", "Si", "Si", "Si", "Si", "Si", "Mo", "Mo", "Mo", "Mo", "Mo", "Mo", "Mo", "Mo", "Mo", "Si", "Si", "Si", "Si", "Si", "Si", "Si", "Si", "Si", "Si", "Si", "Si", "Si", "Si", "Si", "Si", "Si", "Si", "Mo", "Mo", "Mo", "Mo", "Mo", "Mo", "Mo", "Mo", "Mo", "Si", "Si", "Si", "Si", "Si", "Si", "Si", "Si", "Si", "Si", "Si", "Si", "Si", "Si", "Si", "Si", "Si", "Si", "Mo", "Mo", "Mo", "Mo", "Mo", "Mo", "Mo", "Mo", "Mo", "Si", "Si", "Si", "Si", "Si", "Si", "Si", "Si", "Si", "Si", "Si", "Si", "Si", "Si", "Si", "Si", "Si", "Si"], "positions_A": [[-16.331, -5.443, 17.641], [-16.133, -3.387, 19.141], [-14.46, -4.402, 16.136], [-18.199, -2.228, 18.143], [-17.766, -0.154, 19.828], [-16.061, -0.998, 16.18], [-19.804, 0.614, 18.29], [-19.851, 3.006, 19.411], [-17.942, 1.754, 16.61], [-14.349, -2.303, 17.641], [-14.167, -0.406, 19.368], [-12.232, -1.225, 16.185], [-16.132, 0.758, 18.173], [-16.142, 2.972, 19.513], [-14.412, 1.808, 16.523], [-17.959, 3.878, 18.039], [-18.113, 6.162, 19.099], [-16.447, 4.75, 16.186], [-12.445, 0.783, 17.964], [-12.496, 2.879, 19.417], [-10.731, 1.781, 16.393], [-14.336, 3.863, 17.946], [-14.48, 6.025, 19.168], [-12.619, 4.625, 16.123], [-16.232, 7.059, 17.592], [-16.21, 9.173, 19.029], [-14.355, 7.959, 16.124], [-8.824, 0.772, 17.825], [-8.884, 2.966, 19.21], [-7.363, 1.968, 16.082], [-10.76, 4.048, 17.909], [-10.726, 5.895, 19.64], [-9.159, 5.23, 16.117], [-12.418, 7.145, 18.02], [-12.807, 9.146, 19.601], [-10.38, 8.416, 15.446], [-14.226, 10.196, 17.765], [-14.222, 12.323, 19.286], [-12.262, 11.348, 16.125], [-8.45, 2.091, 13.827], [-5.479, 5.263, 13.816], [-2.5, 8.44, 13.84], [-7.365, -2.139, 13.878], [-4.212, 1.072, 13.836], [-1.255, 4.26, 13.812], [-6.088, -6.315, 13.899], [-3.056, -3.204, 13.839], [0.017, 0.047, 13.833], [-10.976, 1.416, 14.07], [-7.905, 4.556, 13.796], [-4.908, 7.73, 13.767], [-9.811, -2.76, 13.782], [-6.637, 0.276, 13.757], [-3.661, 3.524, 13.738], [-8.55, -7.005, 13.933], [-5.421, -3.784, 13.708], [-2.443, -0.733, 13.84], [-4.262, 10.258, 13.803], [-10.325, 3.841, 13.757], [-7.29, 7.003, 13.832], [-3.075, 6.008, 13.774], [-9.167, -0.328, 13.951], [-6.036, 2.788, 13.8], [-1.804, 1.782, 13.79], [-8.03, -4.595, 13.719], [-4.804, -1.36, 14.366], [-9.138, 4.221, 11.566], [-6.092, 7.386, 11.566], [-12.184, 1.055, 11.566], [-7.92, 0.0, 11.566], [-4.874, 3.166, 11.566], [-1.828, 6.331, 11.566], [-6.701, -4.221, 11.566], [-3.655, -1.055, 11.566], [-9.747, -7.386, 11.566], [-11.589, 3.513, 11.572], [-8.543, 6.679, 11.572], [-5.497, 9.844, 11.572], [-10.37, -0.708, 11.572], [-7.324, 2.458, 11.572], [-4.278, 5.624, 11.572], [-9.152, -4.928, 11.572], [-6.106, -1.763, 11.572], [-3.06, 1.403, 11.572], [-1.204, -0.348, 11.572], [-7.296, -6.679, 11.572], [-4.25, -3.513, 11.572], [-3.641, 8.094, 11.572], [-9.733, 1.763, 11.572], [-6.687, 4.928, 11.572], [-2.423, 3.873, 11.572], [-8.515, -2.458, 11.572], [-5.469, 0.708, 11.572], [-6.092, -6.331, 9.305], [-3.046, -3.166, 9.305], [0.0, 0.0, 9.305], [-8.529, 2.11, 9.305], [-5.483, 5.276, 9.305], [-2.437, 8.441, 9.305], [-7.31, -2.11, 9.305], [-4.264, 1.055, 9.305], [-1.218, 4.221, 9.305], [-8.543, -7.038, 9.272], [-5.497, -3.873, 9.272], [-2.451, -0.708, 9.272], [-10.98, 1.403, 9.272], [-7.934, 4.568, 9.272], [-4.888, 7.734, 9.272], [-9.761, -2.818, 9.272], [-6.715, 0.348, 9.272], [-3.669, 3.513, 9.272], [-1.814, 1.763, 9.272], [-7.906, -4.568, 9.272], [-4.86, -1.403, 9.272], [-4.25, 10.204, 9.272], [-10.342, 3.873, 9.272], [-7.296, 7.038, 9.272], [-3.032, 5.983, 9.272], [-9.124, -0.348, 9.272], [-6.078, 2.818, 9.272], [-6.701, -4.221, 7.091], [-3.655, -1.055, 7.091], [-9.747, -7.386, 7.091], [-9.138, 4.221, 7.091], [-6.092, 7.386, 7.091], [-12.184, 1.055, 7.091], [-7.92, 0.0, 7.091], [-4.874, 3.166, 7.091], [-1.828, 6.331, 7.091], [-9.152, -4.928, 7.0], [-6.106, -1.763, 7.0], [-3.06, 1.403, 7.0], [-11.589, 3.513, 7.0], [-8.543, 6.679, 7.0], [-5.497, 9.844, 7.0], [-10.37, -0.708, 7.0], [-7.324, 2.458, 7.0], [-4.278, 5.624, 7.0], [-2.423, 3.873, 7.0], [-8.515, -2.458, 7.0], [-5.469, 0.708, 7.0], [-1.204, -0.348, 7.0], [-7.296, -6.679, 7.0], [-4.25, -3.513, 7.0], [-3.641, 8.094, 7.0], [-9.733, 1.763, 7.0], [-6.687, 4.928, 7.0]]}, "structure_after_dft": {"cell_A": [[-3.655, 12.662, 0.0], [-9.138, -9.496, 0.0], [0.0, 0.0, 26.828]], "symbols": ["Sn", "S", "S", "Sn", "S", "S", "Sn", "S", "S", "Sn", "S", "S", "Sn", "S", "S", "Sn", "S", "S", "Sn", "S", "S", "Sn", "S", "S", "Sn", "S", "S", "Sn", "S", "S", "Sn", "S", "S", "Sn", "S", "S", "Sn", "S", "S", "Mo", "Mo", "Mo", "Mo", "Mo", "Mo", "Mo", "Mo", "Mo", "Si", "Si", "Si", "Si", "Si", "Si", "Si", "Si", "Si", "Si", "Si", "Si", "Si", "Si", "Si", "Si", "Si", "Si", "Mo", "Mo", "Mo", "Mo", "Mo", "Mo", "Mo", "Mo", "Mo", "Si", "Si", "Si", "Si", "Si", "Si", "Si", "Si", "Si", "Si", "Si", "Si", "Si", "Si", "Si", "Si", "Si", "Si", "Mo", "Mo", "Mo", "Mo", "Mo", "Mo", "Mo", "Mo", "Mo", "Si", "Si", "Si", "Si", "Si", "Si", "Si", "Si", "Si", "Si", "Si", "Si", "Si", "Si", "Si", "Si", "Si", "Si", "Mo", "Mo", "Mo", "Mo", "Mo", "Mo", "Mo", "Mo", "Mo", "Si", "Si", "Si", "Si", "Si", "Si", "Si", "Si", "Si", "Si", "Si", "Si", "Si", "Si", "Si", "Si", "Si", "Si"], "positions_A": [[-16.37, -5.439, 17.672], [-16.185, -3.409, 19.195], [-14.492, -4.423, 16.219], [-18.271, -2.226, 18.257], [-17.812, -0.082, 19.927], [-16.107, -1.06, 16.258], [-19.838, 0.575, 18.393], [-19.882, 3.002, 19.434], [-18.005, 1.769, 16.572], [-14.417, -2.324, 17.691], [-14.246, -0.405, 19.376], [-12.322, -1.286, 16.251], [-16.216, 0.755, 18.188], [-16.207, 2.983, 19.49], [-14.469, 1.76, 16.556], [-18.032, 3.896, 18.001], [-18.146, 6.155, 19.12], [-16.431, 4.816, 16.258], [-12.511, 0.75, 17.955], [-12.564, 2.842, 19.401], [-10.745, 1.748, 16.419], [-14.405, 3.863, 17.929], [-14.484, 6.022, 19.189], [-12.656, 4.584, 16.112], [-16.252, 7.076, 17.675], [-16.262, 9.201, 19.084], [-14.489, 8.067, 16.191], [-8.854, 0.765, 17.873], [-8.929, 2.965, 19.215], [-7.314, 1.967, 16.186], [-10.832, 4.056, 17.936], [-10.797, 5.851, 19.71], [-9.174, 5.255, 16.244], [-12.436, 7.162, 18.036], [-12.886, 9.136, 19.649], [-10.379, 8.45, 15.462], [-14.284, 10.224, 17.83], [-14.295, 12.356, 19.33], [-12.338, 11.406, 16.093], [-8.45, 2.087, 13.812], [-5.482, 5.266, 13.803], [-2.5, 8.434, 13.82], [-7.343, -2.148, 13.853], [-4.218, 1.083, 13.821], [-1.256, 4.246, 13.778], [-6.082, -6.34, 13.886], [-3.057, -3.199, 13.819], [0.026, 0.042, 13.801], [-10.983, 1.412, 14.168], [-7.922, 4.537, 13.782], [-4.912, 7.73, 13.78], [-9.792, -2.775, 13.772], [-6.643, 0.286, 13.733], [-3.672, 3.516, 13.742], [-8.56, -7.012, 13.941], [-5.411, -3.782, 13.713], [-2.461, -0.743, 13.833], [-4.248, 10.271, 13.783], [-10.321, 3.814, 13.747], [-7.295, 7.014, 13.843], [-3.064, 6.003, 13.779], [-9.182, -0.334, 14.008], [-6.043, 2.791, 13.805], [-1.802, 1.793, 13.773], [-8.033, -4.612, 13.743], [-4.814, -1.354, 14.317], [-9.138, 4.221, 11.551], [-6.092, 7.386, 11.551], [-12.184, 1.055, 11.551], [-7.92, 0.0, 11.551], [-4.874, 3.166, 11.551], [-1.828, 6.331, 11.551], [-6.701, -4.221, 11.551], [-3.655, -1.055, 11.551], [-9.747, -7.386, 11.551], [-11.589, 3.513, 11.568], [-8.543, 6.679, 11.568], [-5.497, 9.844, 11.568], [-10.37, -0.708, 11.568], [-7.324, 2.458, 11.568], [-4.278, 5.624, 11.568], [-9.152, -4.928, 11.568], [-6.106, -1.763, 11.568], [-3.06, 1.403, 11.568], [-1.204, -0.348, 11.568], [-7.296, -6.679, 11.568], [-4.25, -3.513, 11.568], [-3.641, 8.094, 11.568], [-9.733, 1.763, 11.568], [-6.687, 4.928, 11.568], [-2.423, 3.873, 11.568], [-8.515, -2.458, 11.568], [-5.469, 0.708, 11.568], [-6.092, -6.331, 9.296], [-3.046, -3.166, 9.296], [0.0, 0.0, 9.296], [-8.529, 2.11, 9.296], [-5.483, 5.276, 9.296], [-2.437, 8.441, 9.296], [-7.31, -2.11, 9.296], [-4.264, 1.055, 9.296], [-1.218, 4.221, 9.296], [-8.543, -7.038, 9.262], [-5.497, -3.873, 9.262], [-2.451, -0.708, 9.262], [-10.98, 1.403, 9.262], [-7.934, 4.568, 9.262], [-4.888, 7.734, 9.262], [-9.761, -2.818, 9.262], [-6.715, 0.348, 9.262], [-3.669, 3.513, 9.262], [-1.814, 1.763, 9.262], [-7.906, -4.568, 9.262], [-4.86, -1.403, 9.262], [-4.25, 10.204, 9.262], [-10.342, 3.873, 9.262], [-7.296, 7.038, 9.262], [-3.032, 5.983, 9.262], [-9.124, -0.348, 9.262], [-6.078, 2.818, 9.262], [-6.701, -4.221, 7.072], [-3.655, -1.055, 7.072], [-9.747, -7.386, 7.072], [-9.138, 4.221, 7.072], [-6.092, 7.386, 7.072], [-12.184, 1.055, 7.072], [-7.92, 0.0, 7.072], [-4.874, 3.166, 7.072], [-1.828, 6.331, 7.072], [-9.152, -4.928, 7.008], [-6.106, -1.763, 7.008], [-3.06, 1.403, 7.008], [-11.589, 3.513, 7.008], [-8.543, 6.679, 7.008], [-5.497, 9.844, 7.008], [-10.37, -0.708, 7.008], [-7.324, 2.458, 7.008], [-4.278, 5.624, 7.008], [-2.423, 3.873, 7.008], [-8.515, -2.458, 7.008], [-5.469, 0.708, 7.008], [-1.204, -0.348, 7.008], [-7.296, -6.679, 7.008], [-4.25, -3.513, 7.008], [-3.641, 8.094, 7.008], [-9.733, 1.763, 7.008], [-6.687, 4.928, 7.008]]}}, {"contact_thickness": "5 planes", "contact_strains": [-0.0258, -0.0282], "area_A2": 150.42, "weight": 0.5, "values": {"electron_barrier_eV": 0.192, "hole_barrier_eV": 2.272, "work_function_of_slab_underside_eV": 4.099, "vacuum_level_change_on_adding_sheet_eV": 1.04, "rigid_work_of_separation_J_per_m2": 2.24, "spacing_between_outer_planes_A": 2.351}, "largest_force_eV_per_A": 0.012, "structure_from_learned_potential": {"cell_A": [[-3.655, 12.662, 0.0], [-9.138, -9.496, 0.0], [0.0, 0.0, 28.867]], "symbols": ["Sn", "S", "S", "Sn", "S", "S", "Sn", "S", "S", "Sn", "S", "S", "Sn", "S", "S", "Sn", "S", "S", "Sn", "S", "S", "Sn", "S", "S", "Sn", "S", "S", "Sn", "S", "S", "Sn", "S", "S", "Sn", "S", "S", "Sn", "S", "S", "Mo", "Mo", "Mo", "Mo", "Mo", "Mo", "Mo", "Mo", "Mo", "Si", "Si", "Si", "Si", "Si", "Si", "Si", "Si", "Si", "Si", "Si", "Si", "Si", "Si", "Si", "Si", "Si", "Si", "Mo", "Mo", "Mo", "Mo", "Mo", "Mo", "Mo", "Mo", "Mo", "Si", "Si", "Si", "Si", "Si", "Si", "Si", "Si", "Si", "Si", "Si", "Si", "Si", "Si", "Si", "Si", "Si", "Si", "Mo", "Mo", "Mo", "Mo", "Mo", "Mo", "Mo", "Mo", "Mo", "Si", "Si", "Si", "Si", "Si", "Si", "Si", "Si", "Si", "Si", "Si", "Si", "Si", "Si", "Si", "Si", "Si", "Si", "Mo", "Mo", "Mo", "Mo", "Mo", "Mo", "Mo", "Mo", "Mo", "Si", "Si", "Si", "Si", "Si", "Si", "Si", "Si", "Si", "Si", "Si", "Si", "Si", "Si", "Si", "Si", "Si", "Si", "Mo", "Mo", "Mo", "Mo", "Mo", "Mo", "Mo", "Mo", "Mo", "Si", "Si", "Si", "Si", "Si", "Si", "Si", "Si", "Si", "Si", "Si", "Si", "Si", "Si", "Si", "Si", "Si", "Si"], "positions_A": [[-15.374, -0.806, 20.183], [-15.455, 1.296, 21.678], [-13.512, 0.295, 18.758], [-17.22, 2.4, 20.215], [-17.369, 4.338, 21.867], [-15.678, 3.376, 18.413], [-19.2, 5.42, 20.511], [-19.226, 7.635, 21.664], [-17.677, 6.408, 17.769], [-13.677, 2.414, 20.241], [-13.679, 4.609, 21.527], [-12.064, 3.342, 18.464], [-15.647, 5.717, 20.274], [-15.27, 7.813, 21.856], [-13.751, 6.925, 18.449], [-17.174, 8.584, 20.208], [-17.31, 10.764, 21.653], [-15.307, 10.106, 18.466], [-11.929, 5.561, 19.9], [-11.689, 7.648, 21.393], [-9.944, 6.484, 18.424], [-13.634, 8.768, 20.191], [-13.523, 10.783, 21.745], [-11.533, 9.997, 18.467], [-15.42, 11.894, 20.36], [-15.51, 14.067, 21.742], [-13.657, 12.89, 18.8], [-8.098, 5.401, 19.938], [-8.11, 7.526, 21.421], [-6.311, 6.452, 18.256], [-9.867, 8.664, 19.921], [-9.834, 10.669, 21.551], [-7.747, 9.679, 18.402], [-11.761, 11.855, 20.292], [-11.913, 13.924, 21.843], [-9.982, 12.959, 18.784], [-13.655, 14.97, 20.25], [-13.721, 17.186, 21.405], [-11.932, 15.709, 18.493], [-8.515, 2.154, 16.126], [-5.491, 5.254, 16.162], [-2.442, 8.398, 16.091], [-7.353, -2.129, 16.129], [-4.219, 1.09, 16.161], [-1.187, 4.198, 16.11], [-6.108, -6.32, 16.108], [-3.12, -3.142, 16.092], [0.053, 0.003, 16.126], [-10.968, 1.357, 16.096], [-7.949, 4.62, 16.064], [-4.895, 7.774, 16.056], [-9.77, -2.83, 16.069], [-6.748, 0.321, 16.435], [-3.547, 3.551, 16.015], [-8.515, -7.052, 16.043], [-5.527, -3.851, 16.07], [-2.406, -0.734, 16.225], [-4.246, 10.183, 16.358], [-10.327, 3.88, 16.092], [-7.337, 7.061, 16.223], [-3.04, 5.973, 16.245], [-9.135, -0.32, 16.137], [-6.15, 2.758, 15.997], [-1.765, 1.725, 16.098], [-7.912, -4.573, 16.06], [-4.915, -1.343, 16.05], [-9.138, 4.221, 13.848], [-6.092, 7.386, 13.848], [-12.184, 1.055, 13.848], [-7.92, 0.0, 13.848], [-4.874, 3.166, 13.848], [-1.828, 6.331, 13.848], [-6.701, -4.221, 13.848], [-3.655, -1.055, 13.848], [-9.747, -7.386, 13.848], [-11.589, 3.513, 13.862], [-8.543, 6.679, 13.862], [-5.497, 9.844, 13.862], [-10.37, -0.708, 13.862], [-7.324, 2.458, 13.862], [-4.278, 5.624, 13.862], [-9.152, -4.928, 13.862], [-6.106, -1.763, 13.862], [-3.06, 1.403, 13.862], [-1.204, -0.348, 13.862], [-7.296, -6.679, 13.862], [-4.25, -3.513, 13.862], [-3.641, 8.094, 13.862], [-9.733, 1.763, 13.862], [-6.687, 4.928, 13.862], [-2.423, 3.873, 13.862], [-8.515, -2.458, 13.862], [-5.469, 0.708, 13.862], [-6.092, -6.331, 11.587], [-3.046, -3.166, 11.587], [0.0, 0.0, 11.587], [-8.529, 2.11, 11.587], [-5.483, 5.276, 11.587], [-2.437, 8.441, 11.587], [-7.31, -2.11, 11.587], [-4.264, 1.055, 11.587], [-1.218, 4.221, 11.587], [-8.543, -7.038, 11.57], [-5.497, -3.873, 11.57], [-2.451, -0.708, 11.57], [-10.98, 1.403, 11.57], [-7.934, 4.568, 11.57], [-4.888, 7.734, 11.57], [-9.761, -2.818, 11.57], [-6.715, 0.348, 11.57], [-3.669, 3.513, 11.57], [-1.814, 1.763, 11.57], [-7.906, -4.568, 11.57], [-4.86, -1.403, 11.57], [-4.25, 10.204, 11.57], [-10.342, 3.873, 11.57], [-7.296, 7.038, 11.57], [-3.032, 5.983, 11.57], [-9.124, -0.348, 11.57], [-6.078, 2.818, 11.57], [-6.701, -4.221, 9.316], [-3.655, -1.055, 9.316], [-9.747, -7.386, 9.316], [-9.138, 4.221, 9.316], [-6.092, 7.386, 9.316], [-12.184, 1.055, 9.316], [-7.92, 0.0, 9.316], [-4.874, 3.166, 9.316], [-1.828, 6.331, 9.316], [-9.152, -4.928, 9.28], [-6.106, -1.763, 9.28], [-3.06, 1.403, 9.28], [-11.589, 3.513, 9.28], [-8.543, 6.679, 9.28], [-5.497, 9.844, 9.28], [-10.37, -0.708, 9.28], [-7.324, 2.458, 9.28], [-4.278, 5.624, 9.28], [-2.423, 3.873, 9.28], [-8.515, -2.458, 9.28], [-5.469, 0.708, 9.28], [-1.204, -0.348, 9.28], [-7.296, -6.679, 9.28], [-4.25, -3.513, 9.28], [-3.641, 8.094, 9.28], [-9.733, 1.763, 9.28], [-6.687, 4.928, 9.28], [-7.31, -2.11, 7.1], [-4.264, 1.055, 7.1], [-1.218, 4.221, 7.1], [-6.092, -6.331, 7.1], [-3.046, -3.166, 7.1], [0.0, 0.0, 7.1], [-8.529, 2.11, 7.1], [-5.483, 5.276, 7.1], [-2.437, 8.441, 7.1], [-9.761, -2.818, 7.0], [-6.715, 0.348, 7.0], [-3.669, 3.513, 7.0], [-8.543, -7.038, 7.0], [-5.497, -3.873, 7.0], [-2.451, -0.708, 7.0], [-10.98, 1.403, 7.0], [-7.934, 4.568, 7.0], [-4.888, 7.734, 7.0], [-3.032, 5.983, 7.0], [-9.124, -0.348, 7.0], [-6.078, 2.818, 7.0], [-1.814, 1.763, 7.0], [-7.906, -4.568, 7.0], [-4.86, -1.403, 7.0], [-4.25, 10.204, 7.0], [-10.342, 3.873, 7.0], [-7.296, 7.038, 7.0]]}, "structure_after_dft": {"cell_A": [[-3.655, 12.662, 0.0], [-9.138, -9.496, 0.0], [0.0, 0.0, 28.867]], "symbols": ["Sn", "S", "S", "Sn", "S", "S", "Sn", "S", "S", "Sn", "S", "S", "Sn", "S", "S", "Sn", "S", "S", "Sn", "S", "S", "Sn", "S", "S", "Sn", "S", "S", "Sn", "S", "S", "Sn", "S", "S", "Sn", "S", "S", "Sn", "S", "S", "Mo", "Mo", "Mo", "Mo", "Mo", "Mo", "Mo", "Mo", "Mo", "Si", "Si", "Si", "Si", "Si", "Si", "Si", "Si", "Si", "Si", "Si", "Si", "Si", "Si", "Si", "Si", "Si", "Si", "Mo", "Mo", "Mo", "Mo", "Mo", "Mo", "Mo", "Mo", "Mo", "Si", "Si", "Si", "Si", "Si", "Si", "Si", "Si", "Si", "Si", "Si", "Si", "Si", "Si", "Si", "Si", "Si", "Si", "Mo", "Mo", "Mo", "Mo", "Mo", "Mo", "Mo", "Mo", "Mo", "Si", "Si", "Si", "Si", "Si", "Si", "Si", "Si", "Si", "Si", "Si", "Si", "Si", "Si", "Si", "Si", "Si", "Si", "Mo", "Mo", "Mo", "Mo", "Mo", "Mo", "Mo", "Mo", "Mo", "Si", "Si", "Si", "Si", "Si", "Si", "Si", "Si", "Si", "Si", "Si", "Si", "Si", "Si", "Si", "Si", "Si", "Si", "Mo", "Mo", "Mo", "Mo", "Mo", "Mo", "Mo", "Mo", "Mo", "Si", "Si", "Si", "Si", "Si", "Si", "Si", "Si", "Si", "Si", "Si", "Si", "Si", "Si", "Si", "Si", "Si", "Si"], "positions_A": [[-15.378, -0.76, 20.184], [-15.43, 1.333, 21.634], [-13.526, 0.374, 18.743], [-17.208, 2.478, 20.169], [-17.211, 4.208, 22.026], [-15.663, 3.444, 18.321], [-18.953, 5.644, 20.662], [-19.284, 7.949, 21.971], [-17.685, 6.407, 17.749], [-13.589, 2.452, 20.32], [-13.592, 4.657, 21.56], [-12.028, 3.406, 18.528], [-15.682, 5.708, 20.436], [-15.266, 7.853, 21.914], [-13.702, 6.858, 18.497], [-17.271, 8.588, 20.438], [-17.283, 10.878, 21.683], [-15.242, 10.154, 18.4], [-11.871, 5.58, 19.92], [-11.707, 7.677, 21.38], [-9.934, 6.511, 18.498], [-13.654, 8.774, 20.147], [-13.494, 10.78, 21.704], [-11.562, 9.966, 18.534], [-15.387, 11.902, 20.332], [-15.425, 14.07, 21.736], [-13.587, 12.916, 18.826], [-8.052, 5.438, 20.025], [-8.15, 7.632, 21.425], [-6.343, 6.568, 18.206], [-9.878, 8.711, 19.94], [-9.809, 10.724, 21.538], [-7.816, 9.727, 18.45], [-11.708, 11.914, 20.314], [-11.789, 13.961, 21.869], [-10.014, 13.031, 18.804], [-13.511, 14.987, 20.31], [-13.692, 17.216, 21.437], [-11.92, 15.81, 18.565], [-8.514, 2.144, 16.089], [-5.484, 5.249, 16.114], [-2.438, 8.408, 16.068], [-7.351, -2.151, 16.102], [-4.218, 1.089, 16.131], [-1.18, 4.194, 16.087], [-6.106, -6.326, 16.075], [-3.121, -3.132, 16.082], [0.047, 0.013, 16.117], [-10.981, 1.354, 16.077], [-7.935, 4.595, 16.071], [-4.886, 7.787, 16.028], [-9.772, -2.842, 16.054], [-6.736, 0.298, 16.551], [-3.554, 3.564, 16.017], [-8.525, -7.058, 16.032], [-5.517, -3.857, 16.069], [-2.397, -0.747, 16.231], [-4.241, 10.176, 16.456], [-10.318, 3.873, 16.069], [-7.34, 7.06, 16.229], [-3.041, 5.976, 16.239], [-9.119, -0.303, 16.115], [-6.16, 2.729, 16.0], [-1.783, 1.727, 16.084], [-7.904, -4.569, 16.038], [-4.936, -1.349, 16.017], [-9.138, 4.221, 13.834], [-6.092, 7.386, 13.834], [-12.184, 1.055, 13.834], [-7.92, 0.0, 13.834], [-4.874, 3.166, 13.834], [-1.828, 6.331, 13.834], [-6.701, -4.221, 13.834], [-3.655, -1.055, 13.834], [-9.747, -7.386, 13.834], [-11.589, 3.513, 13.849], [-8.543, 6.679, 13.849], [-5.497, 9.844, 13.849], [-10.37, -0.708, 13.849], [-7.324, 2.458, 13.849], [-4.278, 5.624, 13.849], [-9.152, -4.928, 13.849], [-6.106, -1.763, 13.849], [-3.06, 1.403, 13.849], [-1.204, -0.348, 13.849], [-7.296, -6.679, 13.849], [-4.25, -3.513, 13.849], [-3.641, 8.094, 13.849], [-9.733, 1.763, 13.849], [-6.687, 4.928, 13.849], [-2.423, 3.873, 13.849], [-8.515, -2.458, 13.849], [-5.469, 0.708, 13.849], [-6.092, -6.331, 11.562], [-3.046, -3.166, 11.562], [0.0, 0.0, 11.562], [-8.529, 2.11, 11.562], [-5.483, 5.276, 11.562], [-2.437, 8.441, 11.562], [-7.31, -2.11, 11.562], [-4.264, 1.055, 11.562], [-1.218, 4.221, 11.562], [-8.543, -7.038, 11.561], [-5.497, -3.873, 11.561], [-2.451, -0.708, 11.561], [-10.98, 1.403, 11.561], [-7.934, 4.568, 11.561], [-4.888, 7.734, 11.561], [-9.761, -2.818, 11.561], [-6.715, 0.348, 11.561], [-3.669, 3.513, 11.561], [-1.814, 1.763, 11.561], [-7.906, -4.568, 11.561], [-4.86, -1.403, 11.561], [-4.25, 10.204, 11.561], [-10.342, 3.873, 11.561], [-7.296, 7.038, 11.561], [-3.032, 5.983, 11.561], [-9.124, -0.348, 11.561], [-6.078, 2.818, 11.561], [-6.701, -4.221, 9.299], [-3.655, -1.055, 9.299], [-9.747, -7.386, 9.299], [-9.138, 4.221, 9.299], [-6.092, 7.386, 9.299], [-12.184, 1.055, 9.299], [-7.92, 0.0, 9.299], [-4.874, 3.166, 9.299], [-1.828, 6.331, 9.299], [-9.152, -4.928, 9.266], [-6.106, -1.763, 9.266], [-3.06, 1.403, 9.266], [-11.589, 3.513, 9.266], [-8.543, 6.679, 9.266], [-5.497, 9.844, 9.266], [-10.37, -0.708, 9.266], [-7.324, 2.458, 9.266], [-4.278, 5.624, 9.266], [-2.423, 3.873, 9.266], [-8.515, -2.458, 9.266], [-5.469, 0.708, 9.266], [-1.204, -0.348, 9.266], [-7.296, -6.679, 9.266], [-4.25, -3.513, 9.266], [-3.641, 8.094, 9.266], [-9.733, 1.763, 9.266], [-6.687, 4.928, 9.266], [-7.31, -2.11, 7.077], [-4.264, 1.055, 7.077], [-1.218, 4.221, 7.077], [-6.092, -6.331, 7.077], [-3.046, -3.166, 7.077], [0.0, 0.0, 7.077], [-8.529, 2.11, 7.077], [-5.483, 5.276, 7.077], [-2.437, 8.441, 7.077], [-9.761, -2.818, 7.009], [-6.715, 0.348, 7.009], [-3.669, 3.513, 7.009], [-8.543, -7.038, 7.009], [-5.497, -3.873, 7.009], [-2.451, -0.708, 7.009], [-10.98, 1.403, 7.009], [-7.934, 4.568, 7.009], [-4.888, 7.734, 7.009], [-3.032, 5.983, 7.009], [-9.124, -0.348, 7.009], [-6.078, 2.818, 7.009], [-1.814, 1.763, 7.009], [-7.906, -4.568, 7.009], [-4.86, -1.403, 7.009], [-4.25, 10.204, 7.009], [-10.342, 3.873, 7.009], [-7.296, 7.038, 7.009]]}}], "notes_on_the_results": {"notes": ["in the first cell, the contact's top atoms have rearranged, by up to 0.46 Å over the learned potential's relaxation and DFT's, while the slab's underside was held flat, so the barriers and the step in the vacuum level include any change that this makes in the contact", "in the first cell, the atoms of the sheet's lowest plane lie from 1.62 to 2.73 Å over the contact's top plane, and the barriers are means over places that differ by up to 0.45 eV", "in the second cell, the contact's top atoms have rearranged, by up to 0.43 Å over the learned potential's relaxation and DFT's, while the slab's underside was held flat, so the barriers and the step in the vacuum level include any change that this makes in the contact", "in the second cell, the atoms of the sheet's lowest plane lie from 1.63 to 2.71 Å over the contact's top plane, and the barriers are means over places that differ by up to 0.43 eV", "in the slab's own method the sheet's conduction edge lies at −0.01 eV from the Fermi level, so with 0.1 eV of smearing electrons enter that band and hold the Fermi level there; the electron barrier uses HSE06's edge with its spin–orbit shift, which lies at +0.23 eV from that one", "a bond in the sheet has changed by over 10%, so the barriers only say where the free sheet's edges would lie"]}, "run_times": ["starting structure from the learned potential PET-MAD, 2 runs (147 to 174 atoms): 84 to 136 s each on 16 vCPUs (AMD EPYC, Intel Xeon).", "r²SCAN+rVV10 relaxation in our DFT code, 2 runs (147 to 174 atoms): 1,631 to 1,988 s each on 60 vCPUs (AMD EPYC, Intel Xeon).", "r²SCAN+rVV10 single point in our DFT code, 2 runs (147 to 174 atoms): 216 to 355 s each on 60 vCPUs (AMD EPYC, Intel Xeon).", "r²SCAN+rVV10 single points on the whole and its two parts in our DFT code, 2 runs (147 to 174 atoms): 516 to 697 s each on 60 vCPUs (AMD EPYC, Intel Xeon)."]}